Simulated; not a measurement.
{"formula": "ZrGe", "space_group": "Pnma", "property": "lattice thermal conductivity", "of": {"temperature_K": 300}, "method": {"name": "the phonons' Boltzmann equation with three-phonon, four-phonon and isotope scattering but none by electrons, and wave-like tunnelling between branches, on forces from r²SCAN", "program": "The DFT code, phono3py 4.13 and FourPhonon 1.3, with our own scripts for the force constants", "known_error": "In our test on six metals, against the lattice's part in published calculations that have the electrons' scattering, three came within 15% and three were about 2 to 4 times too high, and four carbides and nitrides that we checked for their high values were 4 to 9 times too high."}, "notes": ["The conductivity is a mean over directions, for the perfect lattice as it is at 0 K, whether or not that survives to this temperature.", "The force constants were fitted to the forces in 140 randomly displaced supercells, without the long-range forces of Born charges, which need a gap.", "In r²SCAN the crystal has no gap, or one of under 0.1 eV. Heat that electrons carry, which is most of a good metal's, is left out, and so is their scattering of phonons. In our test, InAs, InSb and black phosphorus, whose calculated gaps are under 0.1 eV, came within 13% of their measured conductivities. Cu, TiC and θ-TaN came within 15% of the lattice's part in published calculations that have that scattering, but W was 4 times as high. Al was about 2 to 3.5 times as high as published even without it.", "The strongest bonds set the cubic forces' share, which says little of a loosely held atom.", "The carriers' medians are weighted by the heat that each mode carries, and that of the free path needn't be the product of the other two. These medians follow whichever modes still carry the heat, so more scattering can raise them.", "Branches are counted from the lowest at each wavevector.", "The phonons' mesh has 1,485 wavevectors, and a listed mode's share of the heat is that of all its equivalent wavevectors together. The modes nearest Γ also stand for the longer waves that the mesh misses, so their shares, and those of the lowest frequencies, depend on the mesh.", "Tunnelling between branches is in the conductivity, and is left out of the shares of the heat and of the medians. Tunnelling isn't calculated again for any figure in grains, with one isotope or without four-phonon scattering.", "The grains' walls are taken to scatter every phonon.", "The heat capacity and the diffusivity too are the vibrations' alone.", "The supercells' electrons are smeared by 0.2 eV, which weakens any anomaly that comes from the Fermi surface.", "Wavevectors q are in the reciprocal axes of the conventional cell."], "structure": {"cell": {"a": 7.102, "b": 3.916, "c": 5.408}, "sites": [["Zr", "4c", 0.1773, 0.25, 0.1314], ["Ge", "4c", 0.0476, 0.25, 0.6532]], "relaxed_in": "r²SCAN", "starting_structure": "a calculated one from the Materials Project"}, "values": {"conductivity_W_per_m_K": 18, "conductivity_by_axis_W_per_m_K": {"a": 19, "b": 22, "c": 12}, "isotopically_pure_conductivity_W_per_m_K": 20, "conductivity_in_100_nm_grains_W_per_m_K": 12, "lattice_thermal_diffusivity_mm2_per_s": 8.6, "isochoric_heat_capacity_MJ_per_m3_K": 2.07, "heat_carriers": {"median_free_path_nm": 33, "median_speed_km_per_s": 2.6, "median_lifetime_ps": 12, "percent_of_heat_capacity_that_carries_half_the_heat": 5.3}, "frequency_below_which_heat_is_carried_cm-1": {"50%": 102, "90%": 181}, "percent_of_heat_by_frequency_cm-1": {"0 to 25": 3, "25 to 50": 14, "50 to 75": 16, "75 to 100": 16, "100 to 125": 11, "125 to 150": 10, "150 to 175": 18, "175 to 200": 5, "200 to 225": 5, "over 225": 1}, "percent_of_heat_by_branch": {"1": 20, "2": 15, "3": 18, "4": 4, "5": 2, "6": 2, "7 to 24": 38}, "modes_that_carry_the_most_heat": [{"branch": 3, "at": "q = (1/9, 0, 0)", "equivalent_wavevectors": 2, "frequency_cm-1": 28, "speed_km_per_s": 5.3, "lifetime_ps": 120, "percent_of_heat": 1.2}, {"branch": 3, "at": "q = (1/9, 1/15, 1/11)", "equivalent_wavevectors": 8, "frequency_cm-1": 55, "speed_km_per_s": 5.7, "lifetime_ps": 29, "percent_of_heat": 1.1}, {"branch": 3, "at": "q = (0, 1/15, 1/11)", "equivalent_wavevectors": 4, "frequency_cm-1": 42, "speed_km_per_s": 5.3, "lifetime_ps": 57, "percent_of_heat": 1.1}, {"branch": 3, "at": "q = (1/9, 0, 1/11)", "equivalent_wavevectors": 4, "frequency_cm-1": 43, "speed_km_per_s": 5.6, "lifetime_ps": 49, "percent_of_heat": 1.0}, {"branch": 3, "at": "q = (0, 1/15, 0)", "equivalent_wavevectors": 2, "frequency_cm-1": 30, "speed_km_per_s": 5.2, "lifetime_ps": 82, "percent_of_heat": 0.9}, {"branch": 3, "at": "q = (0, 0, 1/11)", "equivalent_wavevectors": 2, "frequency_cm-1": 34, "speed_km_per_s": 5.9, "lifetime_ps": 59, "percent_of_heat": 0.9}, {"branch": 1, "at": "q = (1/9, 1/15, 1/11)", "equivalent_wavevectors": 8, "frequency_cm-1": 26, "speed_km_per_s": 2.8, "lifetime_ps": 78, "percent_of_heat": 0.8}, {"branch": 1, "at": "q = (1/9, 1/15, 0)", "equivalent_wavevectors": 4, "frequency_cm-1": 20, "speed_km_per_s": 2.6, "lifetime_ps": 150, "percent_of_heat": 0.7}], "heat_capacity_weighted_anharmonic_linewidth_percent_of_frequency": 0.44, "cubic_forces_at_classical_thermal_displacements_percent_of_harmonic": 14, "four_phonon_percent_of_heat_carrying_phonons_scattering": 6, "tunnelling_percent_of_conductivity": 1}, "ground_state": {"method": "r²SCAN", "program": "dft", "energy_above_hull_meV_per_atom": 0, "magnetic_order": "none"}, "notes_on_the_results": {"notes": ["The conductivity would be 8% higher without four-phonon scattering, and 5% lower in the relaxation-time approximation.", "Our own correction for the longest sound waves, which phono3py's mesh samples poorly, gives 5% of the conductivity.", "A separate calculation of its harmonic spectrum, by frozen waves, found no imaginary mode at its own wavevectors."]}, "run_times": {"this_property": ["Drawing of randomly displaced supercells: 1 s on 4 vCPUs (AMD EPYC).", "r²SCAN single point, 144 runs: from 9 s (24 atoms, 36 k-points) to 2.4 min (40 atoms, 42 k-points) on 16 vCPUs, summing to 82 min.", "phono3py and FourPhonon, phonon Boltzmann transport with three-phonon scattering and randomly sampled four-phonon processes, after a fit of force constants to given forces (8 atoms, 1,485 three-phonon q-points): 5.5 min on 16 vCPUs (AMD EPYC).", "Together these used 23 vCPU-hours."]}}